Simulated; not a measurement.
{"formula": "LaSbS2Br2", "space_group": "P2_1/c", "property": "effective masses", "method": {"name": "r²SCAN+rVV10 without spin–orbit coupling or phonons, as the bare bands' conductivity masses, averaged over each edge's carriers at 300 K", "program": "The DFT code and BoltzTraP2 26.3.1", "known_error": "In our tests against HSE06 with spin–orbit coupling, r²SCAN's mean masses were 8% off for the electrons of 12 semiconductors and 13% off for the holes of nine, which were mostly too light."}, "notes": ["The layers lie in the ab plane.", "A carrier's mass is the harmonic mean over directions.", "The distance to the next band is the least at one k-point, among the states within 0.1 eV of the edge.", "Spin–orbit coupling on its heavy atoms can change the masses markedly.", "Coordinates of k are in the reciprocal axes of the conventional cell.", "The remaining notes are on the crystal's structure and ground state.", "The gap in r²SCAN+rVV10 is typically 20 to 30% too narrow, by our tests."], "values": {"electron_mass_mₑ": 3.0, "electron_masses_by_direction_mₑ": {"at 26° from the normal to the bc plane": 2.1, "at 2° from [10−1]": 2.8, "along b": 5.4}, "electron_mass_within_layers_mₑ": 3.3, "electron_density_of_states_mass_mₑ": 3.6, "effective_density_of_conduction_states_at_300_K_per_cm3": 1.7e+20, "conduction_bottom_at": "near k = (0.27, 0, −0.56)", "distance_to_the_next_conduction_band_eV": 0.0, "hole_mass_mₑ": 2.4, "hole_masses_by_direction_mₑ": {"at 3° from the normal to the bc plane": 1.2, "along b": 4.2, "at 3° from c": 5.4}, "hole_mass_within_layers_mₑ": 2.0, "hole_density_of_states_mass_mₑ": 4.1, "effective_density_of_valence_states_at_300_K_per_cm3": 2.1e+20, "valence_top_at": "near k = (0.47, 0.21, 0.14)", "distance_to_the_next_valence_band_eV": 0.0}, "structure": {"cell": {"a": 8.796, "b": 9.226, "c": 17.235, "beta": 104.43}, "sites": [["La", "4e", 0.1125, 0.1307, 0.2354], ["La", "4e", 0.3775, 0.6239, 0.256], ["Sb", "4e", 0.2277, 0.6584, 0.9462], ["Sb", "4e", 0.2328, 0.0464, 0.9569], ["S", "4e", 0.0287, 0.6498, 0.4492], ["S", "4e", 0.1613, 0.6699, 0.8017], ["S", "4e", 0.1644, 0.0703, 0.8121], ["S", "4e", 0.4262, 0.6481, 0.4483], ["Br", "4e", 0.0532, 0.617, 0.1261], ["Br", "4e", 0.3375, 0.5668, 0.6573], ["Br", "4e", 0.3419, 0.1801, 0.6647], ["Br", "4e", 0.4223, 0.1208, 0.3685]], "relaxed_in": "r²SCAN+rVV10", "starting_structure": "a measured one from the Crystallography Open Database"}, "ground_state": {"method": "r²SCAN+rVV10", "program": "dft", "energy_above_hull_meV_per_atom": 0, "magnetic_order": "none"}, "run_times": {"this_property": ["r²SCAN+rVV10 single point with band energies, 7 runs (48 atoms, 12 k-points): from 13 s (bands at 2 k-points) to 7.1 min (bands at 320 k-points) on 16 vCPUs, summing to 25 min.", "BoltzTraP2, band interpolation and Boltzmann transport (48 atoms, 14 bands, 489 irreducible k-points): 15 s on 4 vCPUs (AMD EPYC).", "Together these used 6.7 vCPU-hours."]}}